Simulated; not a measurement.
{"formula": "ZrTi2C2", "space_group": "R-3m", "property": "surface energy and work function", "of": {"face": "(0 0 0 1)", "termination": "Ti, with C at 1.03 Å beneath it as cut"}, "method": {"name": "r²SCAN on a slab", "program": "dft", "known_error": "In our r²SCAN tests, work functions were 0.2 eV too low on average and up to 0.7 (37 faces of 16 crystals), and five elements' mean surface energies within 21% of measurement; compounds' are untested."}, "notes": ["The surface stress is rough: in our test on one face of a metal, it went from 0.8 to 1.9 N/m with the mesh and the thickness.", "The cut breaks 34.2 Ti–Ti (3.23 Å) bonds per nm², for the two new faces together.", "The slab is bare and stoichiometric. A learned potential (PET-OMat) chose its cut and starting positions, from which r²SCAN relaxed it. A reconstruction may have been missed, and no other thickness was tried."], "values": {"surface_energy_J_per_m2": 1.7, "work_function_eV": 4.49, "tensile_surface_stress_averaged_over_directions_N_per_m": -1.0, "outer_atoms_move_out_from_slab_middle_A": {"Ti": -0.05}}, "structure": {"cell": {"a": 3.184, "c": 22.965}, "sites": [["Zr", "3a", 0, 0, 0], ["Ti", "6c", 0, 0, 0.2246], ["C", "6c", 0, 0, 0.3973]], "relaxed_in": "r²SCAN", "starting_structure": "a calculated one from the Alexandria database", "slab": {"atoms": 10, "thickness_A": 15.3, "surface_cell": {"a": 3.18, "b": 3.18, "gamma": 120.0}}}, "ground_state": {"method": "r²SCAN", "program": "dft", "energy_above_hull_meV_per_atom": 96, "magnetic_order": "none"}, "run_times": {"this_property": ["The learned potential PET-OMat, first guess at the structure, which DFT may not use (5 atoms): 8 s on 4 vCPUs (AMD EPYC).", "The learned potential PET-OMat, screening and relaxations of candidate slabs, 3 runs (at most 112 atoms): from 26 s (1 face) to 1.8 min (14 faces) on 16 vCPUs, summing to 3.4 min.", "r²SCAN relaxation in a fixed cell (10 atoms, 144 k-points, cell with vacuum, 3 steps): 15 s on 4 vCPUs (Intel Xeon 6975P-C).", "r²SCAN single point, 2 runs: 14 s (10 atoms, 289 k-points, cell with vacuum) and 15 s (5 atoms, 2,601 k-points) on 4 vCPUs.", "r²SCAN relaxation in a fixed cell, 3 runs (cell with vacuum): from 40 s (30 atoms, 60 k-points, 5 steps) to 3.6 min (30 atoms, 60 k-points, 21 steps) on 16 vCPUs, summing to 5.4 min.", "r²SCAN single point, 4 runs: from 23 s (30 atoms, 119 k-points, cell with vacuum) to 1.9 min (60 atoms, 63 k-points, cell with vacuum) on 16 vCPUs, summing to 4.7 min.", "r²SCAN single point, 2 runs (5 atoms): 47 s (2,856 k-points) and 48 s (2,975 k-points) on 4 vCPUs (Intel Xeon).", "Together these used 3.7 vCPU-hours.", "These runs were for 4 cuts of its faces together."]}}